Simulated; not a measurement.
{"formula": "Ta3Nb4W2", "space_group": "C2/m", "property": "electric field gradients and quadrupole couplings", "method": {"name": "r²SCAN", "program": "dft", "known_error": "In our tests on 74 crystals, 83 quadrupole couplings of various elements lay typically 10% from the measured ones, and within 25% four times in five, though small ones can be far off."}, "notes": ["The gradients are for atoms at rest. Vzz is the tensor's principal value of largest size. A coupling is the size of eQVzz/h, for the isotope's tabulated quadrupole moment Q (Stone, IAEA, INDC(NDS)-0833, 2021). A site's number counts its element's sites in the structure's order.", "Spin–orbit coupling is left out, which can move the gradients at and beside Ta and W. In our tests it moved some heavy elements' by next to nothing, and Bi's in Bi₂Se₃ by over half.", "We haven't compared a gradient at W with measurement, so the known error doesn't cover it."], "caution": "Some of these results are doubtful; see the notes after them.", "structure": {"cell": {"a": 13.868, "b": 3.251, "c": 7.342, "beta": 108.34}, "sites": [["Ta", "2a", 0, 0, 0], ["Ta", "4i", 0.1114, 0, 0.6767], ["Nb", "4i", 0.2195, 0, 0.3266], ["Nb", "4i", 0.4434, 0, 0.6664], ["W", "4i", 0.3306, 0, 0.9984]], "relaxed_in": "r²SCAN", "starting_structure": "a calculated one from the Alexandria database"}, "values": {"sites": {"Ta1": {"Vzz_1e21_V_per_m2": 11.2, "asymmetry": 0.62, "isotope": "181Ta", "quadrupole_coupling_size_MHz": 860, "highest_NQR_line_MHz": 177}, "Ta2": {"Vzz_1e21_V_per_m2": 5.84, "asymmetry": 0.68, "isotope": "181Ta", "quadrupole_coupling_size_MHz": 448, "highest_NQR_line_MHz": 91.3}, "Nb1": {"Vzz_1e21_V_per_m2": -2.19, "asymmetry": 0.46, "Vzz_axis": "at 36° to its shortest bond (to W)", "isotope": "93Nb", "quadrupole_coupling_size_MHz": 17.0, "highest_NQR_line_MHz": 2.78}, "Nb2": {"Vzz_1e21_V_per_m2": -1.35, "asymmetry": 0.91, "Vzz_axis": "at 81° to its shortest bond (to Nb)", "isotope": "93Nb", "quadrupole_coupling_size_MHz": 10.5, "highest_NQR_line_MHz": 1.62}, "W": {"Vzz_1e21_V_per_m2": -5.67, "asymmetry": 0.71}}}, "ground_state": {"method": "r²SCAN", "program": "dft", "energy_above_hull_meV_per_atom": 22, "magnetic_order": "none"}, "notes_on_the_results": {"notes": ["At Nb2, a coarser mesh of k-points changes the gradient by 5%.", "By Löwdin's projections, Nb1's d orbitals hold 4.39 electrons, and dxy + dx²−y² − (dxz + dyz)/2 − dz² is +0.04, with z along the axis of Vzz; Nb2's d orbitals hold 4.44 electrons, and dxy + dx²−y² − (dxz + dyz)/2 − dz² is +0.04, with z along the axis of Vzz. These counts move charge from anions to cations, so they compare only between sites with like neighbours, and to about 0.03 electron. A positive imbalance makes Vzz more positive, but uneven p orbitals, which aren't counted, often outweigh it.", "At Ta1, Ta2 and W, a coarser mesh of k-points may change the gradient by up to a quarter, or by 0.04 × 10²¹ V/m² where it is small.", "Where the asymmetry is near 1, Vzz's sign and axis say little."]}, "run_times": {"this_property": ["r²SCAN single point with electric field gradients, 2 runs (9 atoms): 18 s (1,323 k-points) and 32 s (2,673 k-points) on 16 vCPUs (AMD EPYC).", "r²SCAN single point (9 atoms, 525 k-points): 11 s on 16 vCPUs (AMD EPYC).", "Together these used 16 vCPU-minutes."]}}